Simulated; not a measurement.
{"formula": "Ba4BiTe3", "space_group": "Pm-3m", "property": "orbital make-up of the electronic states", "method": {"name": "r²SCAN+rVV10, with Löwdin's projections of the states", "program": "our DFT code", "known_error": "In our tests on 61 crystals, our DFT code and VASP agreed within 0.05 eV on a centre and 1 point on a share nine times in ten, but another choice of orbitals often changes a share by 10 to 60% of itself, and typically moves a centre by 0.1 eV, or by 0.3 for an early metal's d and 0.7 for a metal's p."}, "notes": ["Our DFT code projects the states on free atoms' orbitals, made orthogonal by Löwdin's method, and our own script averages over energy, so counts and shares are approximate.", "A shell's centre is the mean energy of the middle 80% of its filled states, over all its element's atoms, and its marks are the means around their 10% and 90% points. Its count includes its share of the bonds, so a formally empty shell has one too.", "Energies are from the Fermi level, and states are counted down to −17 eV. A shell may have gaps between its marks, so its centre is a mean and needn't be a level. Weight in a distant band can pull a mark far out, and the centre too.", "Densities of states are of both spins, and are converged to about 5%, except beside narrow peaks and in dips. Those at the Fermi level are averaged over about 0.1 eV, so beside a steep edge they take in its tail.", "The rest of the states lies in shells that aren't named, such as most elements' outer s, or in no orbital, as between the atoms. Most metals' empty p shells aren't projected on, so their neighbours' counts and shares take in part of that weight.", "The empty d shell of Ba is projected on for the shares, and not for the counts.", "The d shell of Ba is wide enough to take in part of the neighbours' states, so its weight at the Fermi level can be too high.", "These states are calculated without spin–orbit coupling, which would split Ba 5p, Bi 6p and Te 5p.", "The remaining notes are on the crystal's structure and ground state.", "r²SCAN+rVV10 can give a metal moments that are too large, or that the real one lacks, and can choose the wrong order."], "structure": {"cell": {"a": 7.045}, "sites": [["Ba", "1a", 0, 0, 0], ["Ba", "3c", 0, 0.5, 0.5], ["Bi", "1b", 0.5, 0.5, 0.5], ["Te", "3d", 0.5, 0, 0]], "relaxed_in": "r²SCAN+rVV10", "starting_structure": "a calculated one from the Alexandria database"}, "values": {"filled_shells": {"Ba 5p": {"electrons_per_atom": 6.0, "centre_eV": -12.96, "lower_mark_eV": -13.2, "upper_mark_eV": -12.6}, "Bi 6s": {"electrons_per_atom": 1.9, "centre_eV": -9.44, "lower_mark_eV": -10.6, "upper_mark_eV": -9.0}, "Bi 6p": {"electrons_per_atom": 4.5, "centre_eV": -0.64, "lower_mark_eV": -1.7, "upper_mark_eV": -0.2}, "Te 5s": {"electrons_per_atom": 1.9, "centre_eV": -9.72, "lower_mark_eV": -10.6, "upper_mark_eV": -9.5}, "Te 5p": {"electrons_per_atom": 5.4, "centre_eV": -1.39, "lower_mark_eV": -2.1, "upper_mark_eV": -0.9}}, "states_at_the_fermi_level_per_eV_per_atom": 0.39, "mean_states_per_eV_per_atom_in_ranges_from_the_fermi_level": {"−1.5 to 0 eV": 1.34, "−0.3 to 0 eV": 0.5, "0 to 0.3 eV": 0.32, "0 to 1.5 eV": 0.084}, "shares_at_the_fermi_level_percent": {"Bi 6p": 68, "Ba 5d": 20, "Te 5p": 8, "the rest": 4}, "states_at_the_fermi_level_per_eV_per_atom_of_its_element": {"Ba 5d": 0.16, "Bi 6s": 0.008, "Bi 6p": 2.08, "Te 5s": 0.001, "Te 5p": 0.077}}, "ground_state": {"method": "r²SCAN+rVV10", "program": "our DFT code", "energy_above_hull_meV_per_atom": 94, "magnetic_order": "ferromagnetic"}, "notes_on_the_results": {"notes": ["Within 1.5 eV of the Fermi level the density of states, per eV and atom and averaged over about 0.1 eV, is highest (2.87) at −1.35 eV. It stays above half of that from −1.48 to −0.88 eV. Unaveraged, it is under 0.002, as in a gap or a very light band, from about +0.63 to +1.53 eV.", "The remaining notes are on the crystal's structure and ground state.", "Spin–orbit coupling takes the ground state's largest spin moment from 0.44 to 0.16 μB."]}, "run_times": {"this_property": ["Our DFT code, r²SCAN+rVV10 single point with density of states, 6 runs (8 atoms, 10×10×10 k-mesh for the density of states, spin-polarised): from 24 s (5×5×5 k-mesh) to 55 s (8×8×8 k-mesh) on 16 vCPUs, summing to 3.7 min.", "Of these, the runs added for the analysis of the shells (methods run: r²SCAN+rVV10) used 31 vCPU-minutes.", "Of these, the runs added for the analysis of the Fermi level (methods run: r²SCAN+rVV10) used 29 vCPU-minutes.", "A calculation may also rest on runs that weren't added for it."]}}